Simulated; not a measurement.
{"formula": "CoZn6", "space_group": "Fm-3m", "property": "magnetic ordering temperature, exchange couplings and magnons", "method": {"name": "r²SCAN linear response, with a classical Monte Carlo", "program": "The DFT code and UppASD 6.0.2"}, "notes": ["The spins are turned slightly, with all the electrons free to relax, and the energy is mapped on E = −Σ J e·e over pairs of unit vectors, so a positive J favours parallel spins.", "The Curie–Weiss temperature is much rougher than an ordering temperature, and can have the wrong sign where couplings compete.", "A coupling's neighbours are the number of such pairs that an atom of its first site has, on average.", "The remaining notes are on the crystal's structure and ground state.", "r²SCAN puts the magnetic metals Cr, Fe and Co too low in energy beside many of their compounds, so one that has been made can seem unstable, most of all where that element is among its competing phases.", "r²SCAN can give a metal moments that are too large, or that the real one lacks, and can choose the wrong order."], "caution": "Some of these results are doubtful; see the notes after them.", "values": {"curie_temperature_K": 304, "mean_field_temperature_K": 378, "curie_weiss_temperature_K": 378, "model_keeps_the_order": true, "magnon_bandwidth_meV": 288, "mean_spins_with_what_they_induce_μB": {"Co": 1.1}, "chief_couplings": [{"pair": "Co–Co", "distance_Å": 5.2, "neighbours": 12, "J_meV": 9.6}, {"pair": "Co–Co", "distance_Å": 7.35, "neighbours": 6, "J_meV": -1.0}, {"pair": "Co–Co", "distance_Å": 9.0, "neighbours": 24, "J_meV": -1.4}, {"pair": "Co–Co", "distance_Å": 10.39, "neighbours": 12, "J_meV": -1.8}, {"pair": "Co–Co", "distance_Å": 11.62, "neighbours": 24, "J_meV": 1.2}]}, "structure": {"cell": {"a": 7.349}, "sites": [["Co", "4a", 0, 0, 0], ["Zn", "24d", 0, 0.25, 0.25]], "relaxed_in": "r²SCAN", "starting_structure": "a calculated one from the Open Quantum Materials Database"}, "ground_state": {"method": "r²SCAN", "program": "dft", "energy_above_hull_meV_per_atom": 58, "magnetic_order": "ferromagnetic"}, "notes_on_the_results": {"notes": ["In this calculation it is a metal.", "All of one atom's couplings add up to: Co +97.7 meV. The model fades them out between 12 and 24 Å, and each sum is of the faded ones, though the chief couplings are given whole.", "In the model this order is stable against every small turn, so no spiral, canting or other order lies lower.", "Moments this small change their size as they turn, which the model leaves out, so the temperatures may be wrong by a factor of two or more. Couplings that oppose this order cancel 40% of those that favour it. The Monte Carlo's figure is sensitive to errors in that share.", "The magnons are from linear spin-wave theory without anisotropy, and the stiffness D of ħω = Dq² is 1550 meV Å². That is an exchange stiffness A of 6.9 pJ/m. But the long waves depend too much on distant couplings for that to be given as a value. The higher magnons would be broadened by the electrons' spin flips. The model holds these small moments at a fixed size, so its magnons may be far off.", "The response is on a k-mesh of 1,024 points, with a smearing of 0.1 eV.", "A metal's distant couplings converge slowly. In our test on 142 metals of up to 16 atoms, by the force theorem, a k-mesh 1.5 times as fine, with the couplings faded out by 36 Å, changed the mean-field temperature by a median 1%. It changed those stiffnesses and magnon speeds that we would give as values by a median 3%, and one in ten by over 14%, and it reversed the order's stability against small turns in 9 of the metals."]}, "run_times": {"this_property": ["r²SCAN single point (7 atoms, 6×6×6 k-mesh, spin-polarised, light settings): 6 s on 4 vCPUs (Intel Xeon).", "r²SCAN single point with exchange couplings (7 atoms, 1,024 k-points, spin-polarised): 5.7 min on 4 vCPUs (Intel Xeon).", "UppASD, classical Heisenberg Monte Carlo temperature scan with the model's ground state and spin waves (1 spin and 301 couplings per cell, supercells of some thousands of spins): 4.9 min on 2 vCPUs (Intel Xeon).", "Together these used 33 vCPU-minutes."]}}